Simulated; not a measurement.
{"formula": "YAgSeS", "space_group": "Cmm2", "property": "relaxed structure and formation energy", "method": {"name": "r²SCAN", "program": "dft", "known_error": "On compounds other than oxides and halides in our tests, it missed measured formation enthalpies by 0.06 eV per atom and volumes by 1.6% on average. Its competing phases and elements may have used any of our builds. Put on one zero, their energies agreed within 0.13 meV per atom in nine of ten, but about one magnetic run in fifty ended in another state."}, "notes": ["A learned potential took the relaxation's first steps, and DFT finished it. No distortion of lower symmetry was looked for, except any that an order of spins or orbitals brings, so the crystal may be unstable against one.", "The hull is built from a list of measured and predicted phases of these elements, in the same method. Most of those were relaxed by a learned potential and then loosely by DFT, which in a few left the potential's cell as it was.", "In our tests the cohesive energies of 22 transition metals missed by 0.4 eV per atom on average, and a compound carries its elements' errors in proportion.", "A label such as Y1 counts that element's sites, in the structure's order.", "The formation energy is relative to fcc Ag, hcp Y (ferromagnetic in r²SCAN, unlike the real metal; the moments lower that metal by about 40 meV per Y atom), trigonal Se and orthorhombic S₈.", "Our list of phases has no other structure of this formula, so none was compared.", "r²SCAN puts Cu's and Ag's filled d levels too high, so such a compound's gap is typically 0.6 to 1.1 eV too narrow, and can close."], "values": {"formation_energy_eV_per_atom": -1.494, "energy_above_hull_meV_per_atom": 21, "cohesive_energy_eV_per_atom": 4.61, "band_gap_eV": 1.33, "gap_is_direct": true, "least_direct_gap_eV": 1.33, "density_g_per_cm3": 5.51, "volume_Å3_per_atom": 23.2, "magnetic_order": "none", "dimensions_of_bonding": 3, "is_polar": true, "nearest_neighbours_Å": {"Ag–S": 2.64, "Ag–Se": 2.69, "Y–S": 2.76}, "neighbours": {"Ag": "2 S at 2.64 Å, 2 Se at 2.69 Å and 4 Y (2 at 3.42 and 2 at 3.52 Å)", "Y1": "2 S at 2.77 Å, 4 Se (2 at 2.86 and 2 at 2.88 Å) and 4 Ag at 3.42 Å [YS₂Se₄ octahedron, angles 86 to 93°]", "Y2": "4 S (2 at 2.76 and 2 at 2.79 Å) and 2 Se at 2.88 Å [YS₄Se₂ octahedron, angles 82 to 97°]", "Se": "2 Ag at 2.69 Å and 3 Y (1 at 2.86 and 2 at 2.88 Å)", "S": "2 Ag at 2.64 Å and 3 Y (1 at 2.76, 1 at 2.77 and 1 at 2.79 Å)"}, "lowest_mixture_of_other_formulas": [{"formula": "Y2S3", "space_group": "Ia-3", "share_of_atoms": 0.417, "formation_energy_eV_per_atom": -2.408, "structure_is_by_analogy": true}, {"formula": "YAgSe2", "space_group": "P-42_1m", "share_of_atoms": 0.333, "formation_energy_eV_per_atom": -1.434, "structure_is_by_analogy": true}, {"formula": "Ag2Se", "space_group": "P2_12_12_1", "share_of_atoms": 0.25, "formation_energy_eV_per_atom": -0.132, "structure_is_from": "the Materials Project"}], "energy_above_that_mixture_meV_per_atom": 21}, "structure": {"cell": {"a": 9.187, "b": 9.682, "c": 4.173}, "sites": [["Ag", "4c", 0.25, 0.25, 0], ["Y", "2a", 0, 0, 0.1797], ["Y", "2b", 0, 0.5, 0.7296], ["Se", "4e", 0, 0.2032, 0.6828], ["S", "4d", 0.3008, 0, 0.2236]], "relaxed_in": "r²SCAN", "before_relaxation": {"source": "a calculated one from the Open Quantum Materials Database", "space_group": "Cmm2", "cell": {"a": 9.198, "b": 9.694, "c": 4.212}, "sites": [["Ag", "4c", 0.25, 0.25, 0], ["Y", "2a", 0, 0, 0.174], ["Y", "2b", 0, 0.5, 0.7496], ["Se", "4e", 0, 0.2037, 0.6813], ["S", "4d", 0.3004, 0, 0.2372]]}}, "notes_on_the_results": {"notes": ["Through its 2 Se and 2 S, Ag shares edges with 4 Y, and corners with 4 Ag (Ag–Se/S–Ag 117 to 133°) and 4 Y. Through its 4 Se and 2 S, Y1 shares edges with 4 Ag and 2 Y, and corners with 4 Ag and 8 Y (Y–S/Se–Y 128 to 137°). Through its 2 Se and 4 S, Y2 shares edges with 4 Ag and 2 Y, and corners with 4 Ag and 8 Y (Y–S/Se–Y 128 to 137°).", "The Y₂S₃ in the mixture lies 9 meV per atom below a measured form, which is in space group P2_1/m (COD 4030479).", "No moments survive from a start with parallel spins.", "The band gap is direct, at Γ."]}, "run_times": {"relaxation_and_ground_state": ["The learned potential PET-MAD, first guess at the structure, which DFT may not use (8 atoms): 17 s on 4 vCPUs (AMD EPYC).", "r²SCAN single point, 2 runs (8 atoms): 11 s (48 k-points, spin-polarised) and 16 s (192 k-points) on 4 vCPUs (AMD EPYC).", "r²SCAN relaxation (8 atoms, 48 k-points, 6 steps): 14 s on 4 vCPUs (AMD EPYC).", "r²SCAN single point with band energies, 2 runs (8 atoms, 48 k-points): 8 s (bands at 4 k-points) and 16 s (bands at 68 k-points) on 4 vCPUs (AMD EPYC).", "Together these used 5.5 vCPU-minutes."]}}